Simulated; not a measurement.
{"formula": "Na3BP2", "space_group": "P2_1/c", "property": "point defect", "of": {"defect": "interstitial H"}, "method": {"name": "r²SCAN supercell at one k-point, searched from several starting structures in PBEsol, corrected for its size, and set against HSE06's band edges", "program": "VASP 6.6.1, with our DFT code for the band edges and the permittivity, and pydefect 0.10.1 for the correction", "known_error": "Hydrogen's levels were 0.07 eV from measured ones on average in eight semiconductors; formation energies were 0.5 eV off for Schottky and Frenkel pairs, nearly all in halides, and a like calculation of neutral oxygen vacancies was 0.8 eV off."}, "notes": ["Charges from +1 to −1 were calculated, in a supercell of 72 atoms whose images lie 11.6 Å apart. There, at one mean-value k-point, away from Γ, VASP relaxed twelve defect structures with PBEsol, and then, with r²SCAN, the best at each charge that the defect held. A relaxation stops, often at its first step in the second functional, once it is predicted to gain under 4 meV more in the first or 8 meV in the second, and that gain is counted. One that runs out of steps may have up to 50 meV left. The size correction (after Kumagai and Oba) uses a static permittivity of 7.0 to 12.3 by axis.", "Only its likeliest places were calculated, so a lower one may have been missed. Only the nearest neighbours are listed, so longer bonds may be left out. HSE06 often makes so wide a gap too narrow, by a few tenths of an eV or, in the widest, by over 2 eV, so levels may lie further from one edge or both than is given, and one just inside the true gap may be missed. The edges' error also passes into the formation energies of charged states, and of those with a shallow or localised carrier.", "The remaining notes are on the crystal's structure and ground state.", "The gap in r²SCAN is typically 20 to 30% too narrow, by our tests."], "values": {"host_band_gap_eV": 2.61, "stable_charges": [1, -1], "transition_levels": [{"charges": "+1/-1", "above_valence_band_eV": 0.98, "below_conduction_band_eV": 1.63}], "formation_energy_with_fermi_level_at_valence_band_top_eV": {"+1": 0.45, "0": 1.58, "-1": 2.4}, "formation_energy_with_fermi_level_in_mid_gap_eV": 1.1, "growth_for_these_energies": {"favours_the_defect": "most", "chemical_potentials_from_elements_at_0_K_eV": {"H": -0.71}, "in_equilibrium_with": ["H₂ gas at 1000 K and 1 bar"]}, "capture_of_a_carrier": {"charge_before": 1, "captures": "electron", "zero_phonon_line_eV": 1.47, "relaxation_energy_eV": 1.12, "mean_phonon_energy_meV": null, "huang_rhys_factor": null, "classical_barrier_to_nonradiative_capture_eV": null, "emission_peak_if_radiative_eV": null, "emission_width_at_300_K_eV": null}}, "structure": {"cell": {"a": 6.97, "b": 9.227, "c": 9.112, "beta": 110.91}, "sites": [["Na", "4e", 0.2226, 0.0258, 0.3898], ["Na", "4e", 0.2417, 0.0676, 0.9761], ["Na", "4e", 0.2628, 0.7144, 0.1823], ["B", "4e", 0.226, 0.1715, 0.6821], ["P", "4e", 0.002, 0.7241, 0.3644], ["P", "4e", 0.4475, 0.0605, 0.732]], "relaxed_in": "r²SCAN", "starting_structure": "a measured one from the Crystallography Open Database"}, "ground_state": {"method": "r²SCAN", "program": "our DFT code", "energy_above_hull_meV_per_atom": 6, "magnetic_order": "none"}, "notes_on_the_results": {"notes": ["Aligned by the mean electrostatic potential, HSE06's valence-band top lies 0.24 eV below r²SCAN's, and its conduction-band bottom 0.06 eV above r²SCAN's, whose gap is 2.31 eV with the supercell's settings. Unless it is said below, a deep level stays put while those edges move, so its depth changes by that edge's shift.", "The level (+1/−1) takes more than one electron at once (negative U), and there the charge 0 lies 0.16 eV higher.", "At a charge of +1, it has 1 P at 1.44 Å, and one Na atom has moved 0.7 Å away from it. At a charge of −1, it has 1 B at 1.23 Å, and one B atom has moved 0.7 Å towards it.", "At a charge of +1 the defect can capture an electron from the conduction-band bottom, which frees 1.47 eV. The atoms then rearrange, by 8.8 amu^½ Å in mass-weighted distance, and give 1.12 eV to phonons, so the emission peaks at 0.35 eV. Of that relaxation, 0.20 eV is the correction for the cell's size, mostly for the ions' polarisation beyond it. The motion and its forces are only those within the cell. An atom moves by 1.5 Å or more, so that distance is too long if a like site lies nearer. By the forces that set off that motion, the phonons' mean energy is 47 meV, and so the Huang–Rhys factor is 24. That makes the band 0.54 eV wide at half its height in the cold, and 0.64 eV at 300 K. The two states' parabolas cross 0.03 eV up, which is the classical barrier to capture without light. Any error in HSE06's gap passes into these energies. This capture is at the level (+1/0), 1.13 eV above the valence-band top and 1.47 eV below the conduction-band bottom. That isn't among the levels above, since the state at a charge of 0 misses being stable by 0.16 eV where it comes nearest. In that state, with one unpaired electron and 86% of the atoms' spin on two P, it has 1 B at 1.20 Å, and one B atom has moved 0.9 Å towards it. One pair of parabolas doesn't describe so long a move, so the phonons' energy, the Huang–Rhys factor and the barrier can't be trusted. By these energies so much of what the capture frees goes to phonons that it would hardly give light, so its peak and width are only for information. The electron is taken from its band's edge, though by this method it first traps itself in this crystal, by perhaps 0.22 eV, which would lower the zero-phonon line by as much. In our tests in GaN, this method's emission peaks were 0.15 to 0.9 eV too low.", "H₂ is taken as no richer than at 1000 K and 1 bar, and all else is at 0 K. With the Fermi level less than 0.20 eV below the conduction-band bottom its energy is below zero, so it would form until it had pushed the Fermi level back.", "The remaining notes are on the crystal's structure and ground state.", "An estimate puts this formula's other structure higher. It rests on a stored DFT result in our DFT code's r²SCAN+rVV10, shifted by a fit to the scale of our DFT code's r²SCAN. Only the shift depends on a structure that a learned potential relaxed."]}, "run_times": {"this_property": ["Our DFT code, r²SCAN single point (24 atoms, 20 k-points): 23 s on 4 vCPUs (AMD EPYC 7R43).", "Our DFT code, HSE06 single point with band energies (24 atoms, 20 k-points, bands at 4 k-points): 3.0 min on 32 vCPUs (Intel Xeon).", "Our DFT code, r²SCAN single point with band energies (24 atoms, 40 k-points, bands at 4 k-points): 9 s on 16 vCPUs (AMD EPYC).", "Our DFT code, r²SCAN DFPT Γ-point phonons, permittivity and Born charges with their ground state (24 atoms, 24 k-points, further k-points of its own for the field's response): 60 s on 16 vCPUs (AMD EPYC).", "pydefect, finite-size charge corrections, 13 runs: 2 to 3 s each on 4 vCPUs (AMD EPYC), summing to 27 s.", "Its runs, timed or not, include those on the perfect crystal, and any on an element, but not those behind its hull of competing phases."]}}